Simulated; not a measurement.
{"formula": "Fr2LiCrCl6", "space_group": "P-3m1", "property": "electric field gradients and quadrupole couplings", "method": {"name": "r²SCAN+U+rVV10 (U = 1 eV on Cr)", "program": "dft", "known_error": "In our tests on 74 crystals, none a known magnet or with a U, 83 quadrupole couplings lay typically 10% from the measured ones, but small ones can be far off, and in four salts with nearly degenerate d orbitals Fe's Mössbauer splittings were mostly 1.6 to 3 times too large."}, "notes": ["The gradients are for atoms at rest. Vzz is the tensor's principal value of largest size. A coupling is the size of eQVzz/h, for the isotope's tabulated quadrupole moment Q (Stone, IAEA, INDC(NDS)-0833, 2021).", "We haven't compared a gradient at Fr with measurement, so the known error doesn't cover it.", "The gradients are those of the magnetic state, whose order, uneven filling of the orbitals or slight distortion can give a site a gradient or an asymmetry that the structure's symmetry forbids. Where it makes a site's atoms differ, the largest is given. An NQR line leaves out the hyperfine field of that order, which would split it.", "The values leave out spin–orbit coupling.", "The remaining notes are on the crystal's structure and ground state.", "Nearly all the compounds of Fr from which the hull is built are copies of like elements' compounds, so a missing competing phase is likelier than usual.", "In our tests on five chlorides and bromides, the gap in r²SCAN with a U was up to 1.5 eV too narrow.", "r²SCAN+U+rVV10 can choose the wrong magnetic order, or give one to a crystal that really has none."], "values": {"sites": {"Fr": {"Vzz_1e21_V_per_m2": 9.42, "asymmetry": 0.0}, "Li": {"Vzz_1e21_V_per_m2": 0.037, "asymmetry": 0.0, "isotope": "7Li", "quadrupole_coupling_size_MHz": 0.036, "highest_NQR_line_MHz": 0.018}, "Cr": {"Vzz_1e21_V_per_m2": -0.076, "asymmetry": 0.01, "isotope": "53Cr", "quadrupole_coupling_size_MHz": 0.276, "highest_NQR_line_MHz": 0.138}, "Cl": {"Vzz_1e21_V_per_m2": 11.3, "asymmetry": 0.24, "Vzz_axis": "towards a neighbouring Cr", "isotope": "35Cl", "quadrupole_coupling_size_MHz": 22.3, "highest_NQR_line_MHz": 11.2}}}, "structure": {"cell": {"a": 7.225, "c": 6.005}, "sites": [["Fr", "2d", "1/3", "2/3", 0.2391], ["Li", "1a", 0, 0, 0], ["Cr", "1b", 0, 0, 0.5], ["Cl", "6i", 0.1532, 0.8468, 0.7309]], "relaxed_in": "r²SCAN+U+rVV10 (U = 1 eV on Cr)", "starting_structure": "a guess, made by putting other elements into another crystal's structure, with its cell estimated from like compounds, by learned potentials and a fit to DFT's volumes"}, "ground_state": {"method": "r²SCAN+U+rVV10", "program": "dft", "energy_above_hull_meV_per_atom": 0, "magnetic_order": "antiferromagnetic"}, "notes_on_the_results": {"notes": ["By Löwdin's projections, Cl's p orbital along the axis of Vzz holds 1.74 electrons, and the two across it 1.93 each on average. These counts move charge from anions to cations, so they compare only between sites with like neighbours, and to about 0.03 electron. In our tests an imbalance of under 0.2 electron followed the gradient poorly."]}, "run_times": {"this_property": ["r²SCAN+U+rVV10 single point with electric field gradients (20 atoms, 108 k-points, spin-polarised): 43 s on 16 vCPUs (Intel Xeon).", "r²SCAN+U+rVV10 single point (20 atoms, 108 k-points, spin-polarised): 67 s on 16 vCPUs (Intel Xeon).", "Together these used 29 vCPU-minutes."]}}